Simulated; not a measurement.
{"film": "amorphous In–Ga–Zn oxide (In:Ga:Zn = 5:1:3)", "defect": "one or two trapped holes", "series": "Trapped holes in amorphous In–Ga–Zn oxide (In:Ga:Zn = 5:1:3), from site to site", "method": "Plane-wave PAW DFT in our DFT code, at the one k-point (¼, ¼, ¼) and at the film's own fixed lattice. r²SCAN found the structures, with the middle of a smooth cutoff at 330 eV in the searches and then at 540 eV. HSE06, DD-PBE0 and HISS are single points at those structures, at 510 eV. DD-PBE0 has 1/ε∞ = 0.255 of exact exchange, by the film's calculated ε∞, and HISS is a double range-separated hybrid. An even number of electrons was relaxed without spin, and then tested for a lower magnetic state in r²SCAN, but not in the hybrids. \"HSE06, relaxed\" is no single point, but has each structure converged again in HSE06. At each charge DFT relaxed starting structures about the site. Where a first round of those gave a form of the wanted sort, with an even number of electrons, a learned potential proposed more. The lowest form of that sort was taken, which needn't be the lowest in the cell. Where hops were searched, it then settled, step by step, into any lower minimum that it reaches with its charge kept, either over less than 0.2 eV or, if that minimum is no hop away, by a way no higher than its lowest hop. The film wasn't annealed about it. No atom comes or goes, and charge 0 is the perfect film. At +2 two O are bonded, as a peroxide. The first starts lay within about 3.5 Å of the chosen O, and were followed wherever they relaxed to. At +1 one hole is trapped, within 4.2 Å of the chosen O, and may lie on other atoms. A single hole counts as trapped if two atoms have at least 0.45 of its spin in r²SCAN, by Hirshfeld's moments. r²SCAN tends to spread a hole, and to distort the film too little about it. It may find none where a hybrid would, and the hybrids' single points may bind one too weakly. That, or a missed form, would make the correlation energy U too low. So a hole was also relaxed in HSE06 directly, with the metals pushed back from one O near the defect, and the spin set there. It began from r²SCAN's lowest minimum, or from the form with no hole, and r²SCAN's starts may include its result. In \"HSE06, relaxed\", levels and comparisons between sites take the lower of the two forms, unless that hole went over 4.2 Å away. Where it's over 0.1 eV the lower, those comparisons leave out the other methods' values that involve this charge, as a film's means always do. They leave out those values in every method where HSE06's hole didn't stay at the defect, and r²SCAN's lies over 0.2 eV above one that spread or went elsewhere. A formation energy has the Fermi level at the same method's conduction edge and has Kumagai and Oba's correction for a charge's images. A level (q/q′) is the Fermi level at which those charges' lowest forms tie. Unless they say otherwise, levels are counted from the same method's conduction edge in the perfect cell, with its atoms at rest, so a positive one is in the band. The valence edge is that cell's highest filled level, and a level under it means that the holes would rather be in the band. Two charges' forms may lie at different places, and what is calculated from both then includes the energy of that move. The edges are from a 2×2×2 mesh through Γ. Electrons that spread over more than a quarter of the atoms are the band's, and give no value. Atoms' charges and spins, lengths and harmonic wavenumbers are r²SCAN's, the last with all but the defect's own atoms held. A free energy adds the ideal gases, those atoms' modes and an O₂'s spin states, less the chosen O's three modes for each O of the film that those atoms include or replace, and no other change in the film's vibrations or edges. To see whether the glass itself had relaxed, each of r²SCAN's forms was undone and relaxed, which can miss a gain. A form one hop away wasn't, and may include one. It's the end of a hop that was recorded, and others may end lower. In, Ga and Zn count as bonded to O, F or N within 2.65, 2.35 and 2.5 Å, and to Cl within 0.35 more. Two anions are bonded within 2.1 Å, or 2.3 with Cl. A metal's count of O leaves out an added O₂. Its bond to O is broken or made if it passes that length by 0.15 Å on both sides. Coordinates are in Å from the middle of the defect's anions, or from the O that has most of a lone hole, as are a form's distances to the chosen site and to other forms. The film's change leaves out any atom that is added or taken out, with its bonds.", "film's_making": "The film is modelled by 6 cubic, periodic and stoichiometric cells of 168 atoms, with no surface and no hydrogen of their own. A learned potential cooled each from a melt, at 10 K/ps from 1,900 to 700 K, at no pressure. 2 more of this film's cells were dropped for beginning to crystallise. r²SCAN relaxed the cells to zero pressure, though a cube keeps a shear stress of about 1 GPa, and aged them: it put a vacancy (neutral, and +2) or a proton at each O, or a hydride beside each metal atom, relaxed, undid that and relaxed again, and kept any form that was over 0.04 eV lower with no O–O or metal–metal bond. A wider search can still find lower ones. A sputtered or ALD film isn't made so, and its structure may differ.", "known_errors": "At 30 sites of ten such defects in three compositions, r²SCAN's search was repeated with up to twice the starts and other random shakes. Of their 55 forms, 51 kept their energy within 0.05 eV. The other four differed by 0.3 to 0.5 eV (20 to 35% of r²SCAN's mean gap), two each way, so a search can miss a lower form. In cells four times as large, relaxed again in r²SCAN at the lower cutoff and with no new search, 55 formation energies moved by 0.13 eV, and 39 levels by 0.12 (root mean squares; both about 9% of that gap). Those of charged added O, of two holes and of two trapped electrons moved by up to 0.5. One lone hole spread further there. At the same structures, 16 r²SCAN levels differed in VASP by 0.04 eV, and 47 formation energies by 0.08 (root mean squares; 3 and 6% of that gap). From each method's conduction edge, 27 two-electron levels of added O, and of N, F or Cl in an O's place, lay on average 0.60 eV higher in r²SCAN than in the RPA with G₀W₀'s edge, and 0.42 higher in HSE06 (20 and 14% of G₀W₀'s gap). DD-PBE0's and HISS's differed from the RPA's by 2 and 4% of it (root mean squares).", "lab_check": "No energy or level of this defect in an amorphous film was compared with a measurement, so those and their trends with composition are unchecked. We found no sound measured energy of a peroxide of In, Ga or Zn. In crystals, the enthalpies of making Li₂O₂, SrO₂ and BaO₂ from their metals' oxides and O₂ were compared with measured ones, at 298 K and with r²SCAN's harmonic modes. HSE06's were too high by 0.29 eV for each added O (a root mean square; 49% of their size), which misses our bar of 0.2 eV, DD-PBE0's by 49%, HISS's by 41% and r²SCAN's by 27%. HSE06's changes between metals were off by 17% of the measured changes, within our bar of 50%. In crystalline β-Ga₂O₃ a spin resonance is put down to a hole that traps itself on one O, though that is disputed. r²SCAN's search found none there, which is a miss. HSE06's direct relaxation was added after that, and so doesn't count, but traps one, with its level 0.14 eV (3% of the gap) over the valence edge. HSE06's gap of amorphous InGaZnO₄ is 21% under measured ones, and DD-PBE0's and HISS's are 8 to 9% over.", "cell": {"atoms": "In40 Ga8 Zn24 O96", "side_Å": 12.89, "film's_density_g/cm³": 6.31}, "site": "cell 1, site 95, an O that was chosen for having the largest share of its cell's highest filled level in r²SCAN, though its defect then led to a lower form of the cell", "that_O_in_the_perfect_film": {"its_metals_(and_how_many_O_each_has)": "Zn at 2.00 Å (6 O), In at 2.09 Å (5 O), In at 2.14 Å (6 O)", "Bader_charge_e": -1.26, "electron's_potential_energy_over_the_mean_at_O_eV": 0.49, "atoms_within_3.5_Å_of_it_xyz": "O 0.00 0.00 0.00; Zn -1.30 -1.15 -0.98; In 1.13 1.42 -1.05; In 1.41 -1.09 1.19; O -1.38 0.17 -2.51; O -1.31 1.76 1.89; In -2.69 1.26 0.47; O 2.46 -1.75 -0.49; O 1.85 0.68 2.34; O 0.06 -2.36 -2.07; O -1.71 -2.63 0.62; O 0.14 -1.42 3.00; O 1.39 2.99 0.53; O 1.94 0.26 -2.75; In 0.00 0.73 3.33; O 3.23 1.14 -0.39; O -3.43 -0.56 -0.14"}, "cell's_gap_eV": {"r²SCAN": 1.16, "HSE06": 2.21, "DD-PBE0": 2.95, "HISS": 3.15, "HSE06, relaxed": 2.26}, "calculated_static_permittivity_in_the_correction": 14.3, "charges": [{"charge": "+2", "starting_structures": "51, of which 3 shared their charge with a band, or had no bond to hold it", "it_is": "a peroxide ion", "bonds": ["O–O at 1.510 Å"], "its_anions": [{"atom": "O", "its_metals_(and_how_many_O_each_has)": "Zn at 2.15 Å (6 O), In at 2.29 Å (5 O), In at 2.48 Å (5 O)", "Bader_charge_e": -0.71}, {"atom": "O", "its_metals_(and_how_many_O_each_has)": "In at 2.20 Å (6 O), In at 2.35 Å (6 O), Zn at 2.35 Å (6 O)", "Bader_charge_e": -0.72}], "from_the_chosen_site_Å": 2.04, "film's_change": {"furthest_move": "O by 1.40 Å", "move_over_0.5_Å": "1 O", "bonds_broken": "1 In–O", "bonds_made": "1 In–O"}, "atoms_within_3.5_Å_xyz": "O 0.24 0.10 0.71; O -0.24 -0.10 -0.71; Zn -0.59 -1.87 0.79; In 1.30 -1.13 -1.90; In 2.26 1.17 0.57; In -1.65 0.86 2.11; In -2.20 0.90 -1.53; O -2.02 1.97 0.42; O 0.98 -2.72 -0.28; O -2.37 -1.02 1.61; O 1.47 2.65 -0.63; O 2.97 -0.10 -1.03; In -0.52 3.38 -0.43", "its_own_atoms'_wavenumbers_cm⁻¹": [811, 471, 350, 277, 221, 159], "formation_energy_eV": {"r²SCAN": 2.18, "HSE06": 2.44, "DD-PBE0": 3.09, "HISS": 3.39, "HSE06, relaxed": 2.47}, "of_which_the_images'_correction_in_r²SCAN_eV": 0.41}, {"charge": "+1", "starting_structures": "11, of which 6 spread the hole over many atoms", "atoms_with_at_least_0.1_of_the_hole's_spin": [{"atom": "O", "its_metals_(and_how_many_O_each_has)": "In at 2.17 Å (5 O), Zn at 2.18 Å (6 O), In at 2.25 Å (6 O)", "Bader_charge_e": -0.9, "spin": 0.63}, {"atom": "O", "its_metals_(and_how_many_O_each_has)": "In at 2.08 Å (4 O), In at 2.19 Å (6 O), In at 2.29 Å (6 O)", "Bader_charge_e": -1.14, "spin": 0.26, "from_the_first_Å": 2.46}], "from_the_chosen_site_Å": 0.04, "film's_change": {"furthest_move": "O by 0.44 Å"}, "atoms_within_3.5_Å_xyz": "O 0.00 0.00 0.00; In 1.22 1.45 -1.05; Zn -1.48 -1.23 -1.03; In 1.45 -1.16 1.26; O -1.08 1.57 1.55; O -1.39 0.15 -2.49; O 2.33 -1.69 -0.54; O 1.86 0.63 2.34; In -2.80 1.26 0.43; O 0.02 -2.36 -2.05; O -1.72 -2.68 0.63; O 0.12 -1.45 2.97; O 1.47 2.96 0.53; O 1.94 0.27 -2.74; In 0.03 0.68 3.35; O -3.41 -0.62 -0.14; O 3.27 1.10 -0.38", "formation_energy_eV": {"r²SCAN": 1.22, "HSE06": 1.55, "DD-PBE0": 1.88, "HISS": 2.03, "HSE06, relaxed": 1.55}, "of_which_the_images'_correction_in_r²SCAN_eV": 0.09, "the_hole_as_it_relaxed_in_HSE06_directly,_with_that_method's_lengths_and_spins": {"atoms_with_at_least_0.1_of_the_hole's_spin": [{"atom": "O", "its_metals_(and_how_many_O_each_has)": "In at 2.17 Å (5 O), In at 2.26 Å (6 O), Zn at 2.32 Å (6 O)", "spin": 0.79}, {"atom": "O", "its_metals_(and_how_many_O_each_has)": "In at 2.06 Å (4 O), In at 2.17 Å (6 O), In at 2.28 Å (6 O)", "spin": 0.14, "from_the_first_Å": 2.52}], "from_the_chosen_site_Å": 0.08, "from_the_other_charges'_forms_Å": {"+2": 2.0}, "film's_change": {"furthest_move": "O by 0.43 Å", "bonds_broken": "1 Zn–O"}, "formation_energy_eV": {"HSE06, relaxed": 1.55}}}], "between_the_charges'_forms_in_r²SCAN_Å": {"+2 and +1": 2.0}, "levels_from_the_conduction_edge_eV": {"(+2/0)": {"r²SCAN": -1.09, "HSE06": -1.22, "DD-PBE0": -1.55, "HISS": -1.69, "HSE06, relaxed": -1.24}, "(+2/+1)": {"r²SCAN": -0.97, "HSE06": -0.89, "DD-PBE0": -1.21, "HISS": -1.36, "HSE06, relaxed": -0.92}, "(+1/0)": {"r²SCAN": -1.22, "HSE06": -1.55, "DD-PBE0": -1.88, "HISS": -2.03, "HSE06, relaxed": -1.55}}, "those_levels_over_the_valence_edge_eV": {"(+2/0)": {"r²SCAN": 0.07, "HSE06": 0.99, "DD-PBE0": 1.4, "HISS": 1.46, "HSE06, relaxed": 1.02}, "(+2/+1)": {"r²SCAN": 0.19, "HSE06": 1.33, "DD-PBE0": 1.74, "HISS": 1.8, "HSE06, relaxed": 1.33}, "(+1/0)": {"r²SCAN": -0.06, "HSE06": 0.66, "DD-PBE0": 1.07, "HISS": 1.12, "HSE06, relaxed": 0.71}}, "correlation_energy_U,_the_second_electron's_level_less_the_first's_eV": {"r²SCAN": -0.25, "HSE06": -0.66, "DD-PBE0": -0.67, "HISS": -0.68, "HSE06, relaxed": -0.62}, "notes": ["Adding this defect and undoing it lowered the cell by 0.24 eV in r²SCAN, so the search began again from the lower cell, in which the chosen O may have moved, and all values are counted from that.", "In r²SCAN the level (+1/0) is under the valence edge, so that charge's holes would rather be in the band."], "note_on_the_runs": "A run of rough relaxations has up to four, with the time of all and the steps of the longest.", "run_times": ["rough r²SCAN relaxations of a search, in our DFT code, 48 runs (168 atoms): 63 to 1,607 s each on 4 vCPUs (AMD EPYC, Intel Xeon).", "relaxations with a learned potential, and not DFT, 2 runs (168 atoms): 5 to 7 s each on one shared H100.", "r²SCAN relaxation and single point, in our DFT code, 3 runs (168 atoms): 489 to 941 s each on 8 vCPUs (Intel Xeon).", "single points in HSE06, DD-PBE0, HISS, with the search for lower states, in our DFT code, 3 runs (168 atoms): 41 to 153 s each on one H100.", "HSE06 relaxation and single point, in our DFT code, 4 runs (168 atoms): 27 to 54 s each on one H100.", "r²SCAN force constants by finite differences, in our DFT code, 2 runs (168 atoms): 357 to 779 s each on 8 vCPUs (Intel Xeon).", "r²SCAN relaxation and single point, in our DFT code (168 atoms): 18 s on one H200.", "rough r²SCAN relaxations of a search, in our DFT code (168 atoms): 58 s on 8 vCPUs (AMD EPYC).", "single points in r²SCAN, HSE06, DD-PBE0, HISS, with the search for lower states, in our DFT code (168 atoms): 140 s on one H100.", "single points in HSE06, with the search for lower states, in our DFT code (168 atoms): 43 s on one H100."]}